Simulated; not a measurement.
{"formula": "Y4GePS2", "space_group": "P2/m", "property": "optical response and colour of a metal", "method": {"name": "r²SCAN", "program": "dft", "known_error": "In our tests on 21 metals, its reflectance near 633 nm missed the measured one by 4 percentage points in the median, but by 19 to 28 in copper, TiN and AuAl₂, and in an earlier test by 38 in VN."}, "notes": ["The spectrum is that of independent particles, without local fields or spin–orbit coupling. The free electrons' damping isn't calculated, but taken as 0.1 eV. The transitions between bands are smeared by 0.1 eV, and their lifetimes, which would smooth peaks and dips, are left out.", "A reflectance is a flat surface's at normal incidence, and the colour is that of its mirror reflection in daylight. They and ε are means over polarisations. The film is free-standing and has that mean ε, and the sunlight is AM1.5G. The sphere is far smaller than the wavelength, and a value for a range is a mean over photon energy.", "The lowest plasmon is taken as the first energy at which ε₁ rises through zero with an ε₂ under 2, or under 5 if that zero is sharp. The strongest peak of energy loss can lie far higher. Over 8 eV ε₁ often grazes zero, so the plasmon can be many eV wide, and another zero could have counted. Its energy hasn't been tested against measurement."], "structure": {"cell": {"a": 6.941, "b": 4.019, "c": 6.955, "beta": 109.54}, "sites": [["Y", "2m", 0.2421, 0, 0.7466], ["Y", "2n", 0.2447, 0.5, 0.2494], ["Ge", "1a", 0, 0, 0], ["P", "1f", 0, 0.5, 0.5], ["S", "1e", 0.5, 0.5, 0], ["S", "1g", 0.5, 0, 0.5]], "relaxed_in": "r²SCAN", "starting_structure": "a calculated one from the Alexandria database"}, "values": {"unscreened_plasma_energy_of_free_electrons_eV": 3.88, "polarisation_of_plasmon_and_onset": "none, as they are those of the mean ε", "lowest_plasmon_eV": 16.64, "interband_onset_eV": null, "reflectance_percent": {"450 nm": 29, "550 nm": 30, "633 nm": 31, "650 nm": 32}, "permittivity_at_633_nm": {"ε1": 5.0, "ε2": 7.7}, "interband_ε2": {"0.5 eV": 3.9, "0.75 eV": 1.7, "1 eV": 2.4, "1.25 eV": 3.3, "1.5 eV": 6.3, "2 eV": 7.4, "3 eV": 7.5, "5 eV": 6.8}, "colour_CIELAB": {"L*": 61, "a*": 2, "b*": 1, "C*": 2}, "sunlight_absorbed_by_an_opaque_piece_percent": 63, "daylight_through_a_10_nm_film_percent": 51, "width_of_hyperbolic_range_eV": 0.0, "absorption_of_a_small_sphere_in_water_um2_per_um3": {"400 to 700 nm": 15, "700 to 1350 nm": 12}, "mean_interband_ε2_from_800_to_2500_nm": 3.1}, "ground_state": {"method": "r²SCAN", "program": "dft", "energy_above_hull_meV_per_atom": 12, "magnetic_order": "none"}, "notes_on_the_results": {"notes": ["The mean ε₁ first rises through zero at 1.11 eV, but with an ε₂ of 4.0 that is too damped to count as a plasmon. With such a loss a zero counts only if its width is under a fifth of its energy, and this one's width is 0.35 eV. The lowest zero that is sharp, or has little loss, is the plasmon at 16.64 eV.", "Up to 8 eV, the mean ε₂ of the transitions between bands has local peaks of 7.6 at 1.9 eV, 7.8 at 3.2 eV and 7.7 at 5.8 eV. It is already over 1 at 0.3 eV, the lowest energy that is looked at, so no onset is given. A clear window, in which it stays under 1 just above the plasmon, is looked for only where the plasmon lies under 5 eV.", "At 633 nm, depending on the polarisation, the reflectance runs from 30 to 33%, a contrast of 3 points.", "Between 0.5 and 5 eV, a small sphere of it in water absorbs with its most prominent peak at 0.99 eV, where its cross-section for each volume is 31 μm² per μm³ and ε is −3.7 + 2.6i for the polarisation that absorbs most. By 5 eV that cross-section has risen further, to 39. The sphere's plasmon needs ε₁ near −3.5 and a small ε₂.", "From 6.88 eV to 7.43 eV, ε₁ is negative for one polarisation and positive for another, and that is the widest of several such stretches. But to count as hyperbolic it has to be larger in size than ε₂ in both, and no such range is 0.05 eV wide. Within that stretch it comes nearest at 7.19 eV, where ε is −1.1 + 6.9i along b and 1.2 + 7.4i perpendicular to the bc plane."]}, "run_times": {"this_property": ["r²SCAN single point with independent-particle optics (8 atoms, 336 k-points, 168-point k-mesh for the optics, 111 bands, k·p interpolation between the k-points): 1.8 min on 4 vCPUs (AMD EPYC)."]}}